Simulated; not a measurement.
{"formula": "C10H10N12O2Zn", "space_group": "P2_1/c", "property": "spin–orbit splittings at the band edges", "method": {"name": "r²SCAN with spin–orbit coupling", "program": "dft", "known_error": "In our tests on 11 semiconductors with no atom heavier than tellurium, r²SCAN's split-off energies were typically 5% under the measured ones (in Carrier and Wei, arXiv:cond-mat/0403409), while its gaps are usually too narrow, and its spin splittings have had only one test against measurement (Sakano et al., arXiv:1205.3005)."}, "notes": ["The bands, and so the gap, were made self-consistent with spin–orbit coupling, with no atom moved.", "The crystal has an inversion, which with time reversal keeps every level twofold, so no band's spins are split.", "Coordinates of k are in the reciprocal axes of the conventional cell.", "The remaining notes are on the crystal's structure and ground state.", "In a crystal of molecules, the gap in r²SCAN+rVV10 was typically 35 to 45% narrower than by G₀W₀ in our tests."], "values": {"r²SCAN_gap_without_the_coupling_eV": 2.93, "r²SCAN_gap_with_the_coupling_eV": 2.93, "valence_top_at": "near k = (0.13, 0, −0.33)", "conduction_bottom_at": "Γ", "valence_spin_splitting_meV": 0, "valence_spin_splitting_coefficient_α_eV_Å": 0, "conduction_spin_splitting_meV": 0, "conduction_spin_splitting_coefficient_α_eV_Å": 0}, "structure": {"cell": {"a": 6.092, "b": 11.284, "c": 10.422, "beta": 108.44}, "sites": [["Zn", "2a", 0, 0, 0], ["C", "4e", 0.0411, 0.2451, 0.5698], ["C", "4e", 0.1094, 0.1266, 0.5858], ["C", "4e", 0.1255, 0.7048, 0.3725], ["C", "4e", 0.2809, 0.2237, 0.9433], ["C", "4e", 0.3472, 0.1577, 0.4595], ["O", "4e", 0.2495, 0.5241, 0.6882], ["N", "4e", 0.1292, 0.18, -0.0011], ["N", "4e", 0.1956, 0.5923, 0.3938], ["N", "4e", 0.2256, 0.7415, 0.7914], ["N", "4e", 0.2621, 0.083, 0.5313], ["N", "4e", 0.3411, 0.577, 0.3228], ["N", "4e", 0.359, 0.6765, 0.2617], ["H", "4e", 0.037, 0.0667, 0.6433], ["H", "4e", 0.2489, 0.6033, 0.7299], ["H", "4e", 0.352, 0.1629, 0.8861], ["H", "4e", 0.4075, 0.5058, 0.6894], ["H", "4e", 0.4709, 0.1229, 0.414]], "relaxed_in": "r²SCAN+rVV10", "starting_structure": "a measured one from the Crystallography Open Database"}, "ground_state": {"method": "r²SCAN+rVV10", "program": "dft", "energy_above_hull_meV_per_atom": 248, "magnetic_order": "none"}, "notes_on_the_results": {"notes": ["Without the coupling, neither edge is a threefold level that lies clear of the other bands, so no split-off energy is given.", "The remaining notes are on the crystal's structure and ground state.", "Its volume ends 5% smaller than in the measured structure from which it began. The calculation leaves out thermal and zero-point expansion."]}, "run_times": {"this_property": ["r²SCAN single point, 2 runs (70 atoms): 17 s (20 k-points) and 39 s (60 k-points) on 16 vCPUs (Intel Xeon).", "r²SCAN single point with band energies, 2 runs (70 atoms, 20 k-points): 20 s (bands at 57 k-points) and 30 s (bands at 15 k-points) on 16 vCPUs (Intel Xeon).", "r²SCAN+SOC single point with band energies (70 atoms, 20 k-points, with a search for the band edges over many further k-points): 87 s on 16 vCPUs (Intel Xeon).", "Together these used 51 vCPU-minutes."]}}